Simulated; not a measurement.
{"formula": "LaCo2", "space_group": "P6/mmm", "property": "plasma frequency and Fermi velocity", "method": {"name": "r²SCAN", "program": "The DFT code and BoltzTraP2 26.3.1", "known_error": "In our tests on 28 metals, its plasma frequencies missed the measured ones by 13% in the median and were mostly too high, most of all in the magnets Fe and FeSn, at 1.7 and 2.6 times the measured."}, "notes": ["BoltzTraP2 interpolated the bands from 864 irreducible k-points. The sums over the Fermi surface are at 300 K, without spin–orbit coupling. The plasma frequency is Drude's, unscreened. All electrons are taken to have one mean free path λ, which isn't calculated. Correlations that make electrons heavier are left out.", "These are the figures of the magnetic order that is given, and can change much with that order.", "The remaining notes are on the crystal's structure and ground state.", "r²SCAN puts the magnetic metals Cr, Fe and Co too low in energy beside many of their compounds, so one that has been made can seem unstable, most of all where that element is among its competing phases.", "r²SCAN can give a metal moments that are too large, or that the real one lacks, and can choose the wrong order."], "structure": {"cell": {"a": 3.971, "c": 4.34}, "sites": [["La", "1a", 0, 0, 0], ["Co", "2d", "1/3", "2/3", 0.5]], "relaxed_in": "r²SCAN", "starting_structure": "a calculated one from the Alexandria database"}, "values": {"plasma_frequency_eV": 2.2, "rms_fermi_velocity_1e5_m_per_s": 3.7, "resistivity_times_mean_free_path_1e-16_ohm_m2": 38.7, "lowest_plasma_frequency_eV": 1.19, "highest_plasma_frequency_eV": 2.56, "resistivity_times_mean_free_path_along_best_axis_1e-16_ohm_m2": 29.4, "resistivity_times_mean_free_path_along_worst_axis_1e-16_ohm_m2": 106}, "ground_state": {"method": "r²SCAN", "program": "dft", "energy_above_hull_meV_per_atom": 52, "magnetic_order": "antiferromagnetic"}, "notes_on_the_results": {"notes": ["The plasma frequency is 2.56 eV in the ab plane and 1.19 along c, with a root mean square of 2.20. On their own k-mesh, these sums have 0.27 states per eV and atom at the Fermi level.", "The resistivity times λ is 29.4 × 10⁻¹⁶ Ω m² in the ab plane and 106 along c, with a harmonic mean of 38.7."]}, "run_times": {"this_property": ["r²SCAN single point with band energies (6 atoms, 882 k-points, bands at 76 k-points, spin-polarised): 35 s on 4 vCPUs (AMD EPYC).", "r²SCAN single point with band energies, 7 runs (6 atoms, 882 k-points, spin-polarised): from 11 s (bands at 432 k-points) to 23 s (bands at 320 k-points) on 16 vCPUs (AMD EPYC), summing to 1.9 min.", "BoltzTraP2, band interpolation and Boltzmann transport, 4 runs (6 atoms): from 5 s (8 bands, 76 irreducible k-points) to 11 s (8 bands, 864 irreducible k-points) on 4 vCPUs (AMD EPYC), summing to 26 s.", "Together these used 35 vCPU-minutes."]}}